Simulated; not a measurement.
{"formula": "Cu2CdSiSe2S2", "space_group": "C2", "property": "point defect", "of": {"defect": "Li on Cd's site"}, "method": {"name": "HSE06 supercell at one k-point, with the atoms held where r²SCAN left them after a search in PBEsol, and corrected for its size", "program": "VASP 6.6.1, with our DFT code for the band gap and the permittivities, our DFT code for the step to the valence-band top, and pydefect 0.10.1 for the correction", "known_error": "Only two deep acceptors' levels were checked, which were 0.06 and 0.13 eV deeper than measured. Any check of this hybrid's levels against measurement, here or in the notes, used r²SCAN's step from the supercell's highest filled level to the valence-band top. None was repeated with the hybrid's own step, which is used here. That step is calculated in our DFT code, and is taken to be the same in VASP."}, "notes": ["Charges from +1 to −1 were calculated, in a supercell of 48 atoms whose images lie 10.3 Å apart. There, at one mean-value k-point, away from Γ, VASP relaxed eight defect structures with PBEsol, and then, with r²SCAN, the best at each charge that the defect held. A relaxation stops, often at its first step in the second functional, once it is predicted to gain under 4 meV more in the first or 8 meV in the second, and that gain is counted. One that runs out of steps may have up to 50 meV left. The size correction (after Kumagai and Oba) uses a static permittivity of 9.6 to 10.7 by axis.", "Only the nearest neighbours are listed, so longer bonds may be left out.", "The remaining notes are on the crystal's structure and ground state.", "r²SCAN puts Cu's and Ag's filled d levels too high, so such a compound's gap is typically 0.6 to 1.1 eV too narrow, and can close."], "caution": "Some of these results are doubtful; see the notes after them.", "values": {"host_band_gap_eV": 1.86, "stable_charges": [0, -1], "transition_levels": [{"charges": "0/-1", "above_valence_band_eV": null, "below_conduction_band_eV": null}]}, "structure": {"cell": {"a": 11.878, "b": 5.59, "c": 5.598, "beta": 117.18}, "sites": [["Cu", "4c", 0.2504, 0, 0.2791], ["Cd", "2a", 0, 0.4972, 0], ["Si", "2b", 0, 0.018, 0.5], ["Se", "4c", 0.1342, 0.7866, 0.8546], ["S", "4c", 0.1269, 0.2277, 0.4059]], "relaxed_in": "r²SCAN", "starting_structure": "a calculated one from the Open Quantum Materials Database"}, "ground_state": {"method": "r²SCAN", "program": "our DFT code", "energy_above_hull_meV_per_atom": 12, "magnetic_order": "none"}, "notes_on_the_results": {"notes": ["VASP then ran HSE06 on two of the defect's structures and on the perfect cell, with the atoms held. Those are the states that were stable in r²SCAN or might become so, and the hybrid hasn't tested any other charge. The valence-band top is the perfect cell's highest level, moved by HSE06's own step from its k-point to the true top, and the gap of 1.9 eV is HSE06's by our DFT code. The step from the perfect cell's highest filled level to the valence-band top is 0.23 eV, by two HSE06 runs in our DFT code on r²SCAN's structures: the perfect supercell at its one k-point, and the crystal's own cell on a k-mesh. Having only one k-point shifts that level, usually downwards through the exact exchange, and counting the step from it cancels that error.", "A carrier is widely spread in the hybrid. In so small a cell its exchange with itself and the size correction then make its level too deep, so that isn't settled. In our tests such acceptors came out 0.15 to 0.35 eV deeper than measured.", "As the Fermi level rises through the gap, the defect's charge goes from 0 to −1. (0/−1) isn't settled, and came out 0.12 eV above the valence-band top and 1.75 eV below the conduction-band bottom. No positive state was found to be stable in the gap.", "Counting from the valence-band top, the study from r²SCAN's energies, in the same gap, has (0/−1) shallow, about 0.095 eV from the valence-band top by a hydrogen-like model.", "At a charge of −1, it has 2 S at 2.47 Å and 2 Se at 2.59 Å, where Cd had 2 S at 2.56 Å and 2 Se at 2.65 Å. At a charge of 0, with one unpaired electron, it has 2 S at 2.46 Å and 2 Se at 2.60 Å, where Cd had 2 S at 2.56 Å and 2 Se at 2.65 Å.", "At a charge of 0 a carrier has a wide orbital, which in so small a cell gains up to 0.13 eV too much by exchange with itself, so it may be bound that much less."]}, "run_times": {"this_property": ["Our DFT code, r²SCAN single point (8 atoms, 60 k-points): 9 s on 4 vCPUs (Intel Xeon 6975P-C).", "Our DFT code, HSE06 single point with band energies (8 atoms, 5×5×5 k-mesh, bands at 2 k-points): 2.1 min on 16 vCPUs (AMD EPYC).", "Our DFT code, r²SCAN single point with band energies (8 atoms, 128 k-points, bands at 4 k-points): 16 s on 4 vCPUs (AMD EPYC).", "Our DFT code, r²SCAN DFPT Γ-point phonons, permittivity and Born charges with their ground state (8 atoms, 128 k-points, 363-point k-mesh for the density and further k-points of its own for the field's response): 6.0 min on 4 vCPUs (Intel Xeon 6975P-C).", "pydefect, finite-size charge corrections, 8 runs: 2 to 4 s each on 4 vCPUs, summing to 20 s.", "Our DFT code, HSE06 single point of the perfect supercell for the step to the valence-band top (48 atoms, 1 k-point): 33 s on 16 vCPUs (Intel Xeon).", "Our DFT code, HSE06 single point with band edges for the step to the valence-band top (8 atoms, 125 k-points): 99 s on 16 vCPUs (Intel Xeon).", "Its runs, timed or not, include those on the perfect crystal, and the semilocal search for the defect's structures."]}}